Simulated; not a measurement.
{"formula": "CaAl2O4", "space_group": "P2_1/c", "property": "core-level binding energy in X-ray photoemission", "of": {"line": "Ca 2p3/2"}, "method": {"name": "HSE06 without the valence electrons' spin–orbit coupling, with a core electron taken out of one atom in a supercell of 112 atoms, and the valence electrons relaxed (ΔSCF)", "program": "dft", "known_error": "In our tests without moments, this calculation in HSE06 missed 25 measured lines of B to Ti by 0.45 eV on average, mostly on the low side."}, "notes": ["The hole leaves the supercell charged. The DFT code adds 0.66 eV for its periodic images, with the electrons' permittivity of 2.8 to 2.9 that it gives in r²SCAN.", "Counted from the valence band's top, an energy tells as much of that top as of the atom's charge, and a spectrum that is counted from the Fermi level would lie higher.", "The sites of Ca are numbered as the structure lists them, and a value without a site is the mean over its atoms.", "The energies are the calculation's own, with no measured line to set their scale. In the supercell, the DFT code's search for a lower state of the electrons was off. Satellites, vibrations and surfaces are left out.", "The remaining notes are on the crystal's structure and ground state.", "The measured crystal that matches it was made under high pressure, and may be only metastable at normal pressure.", "A real form can lie above another if it is made at high pressure or temperature. DFT can also misrank two forms, as r²SCAN puts rutile above anatase, and hcp Co above bcc.", "The gap in r²SCAN is typically 20 to 30% too narrow, by our tests."], "caution": "The crystal's structure or ground state is in some doubt; see the notes after the results.", "values": {"binding_energy_from_the_valence_band_top_eV": 343.14, "binding_energy_from_the_valence_band_top_by_site_eV": {"Ca1": 343.34, "Ca2": 342.94}, "counted_from": "the valence band's top"}, "structure": {"cell": {"a": 7.937, "b": 8.604, "c": 10.274, "beta": 94.99}, "sites": [["Ca", "4e", 0.0008, 0.2141, 0.128], ["Ca", "4e", 0.4653, 0.2413, 0.1461], ["Al", "4e", 0.1787, 0.5559, 0.1388], ["Al", "4e", 0.2255, 0.0591, 0.3682], ["Al", "4e", 0.2934, 0.6081, 0.6162], ["Al", "4e", 0.304, 0.0976, 0.8901], ["O", "4e", 0.0212, 0.5156, 0.8301], ["O", "4e", 0.151, 0.7424, 0.0726], ["O", "4e", 0.2147, 0.0654, 0.0393], ["O", "4e", 0.23, 0.2442, 0.2921], ["O", "4e", 0.2712, 0.0777, 0.5376], ["O", "4e", 0.2844, 0.5752, 0.2974], ["O", "4e", 0.3495, 0.5665, 0.7824], ["O", "4e", 0.4886, 0.6578, 0.5612]], "relaxed_in": "r²SCAN", "starting_structure": "a measured one from the Crystallography Open Database"}, "ground_state": {"method": "r²SCAN", "program": "dft", "energy_above_hull_meV_per_atom": 10, "magnetic_order": "none"}, "notes_on_the_results": {"notes": ["The same calculation in plain r²SCAN gives a mean of 346.39 eV. Part of that difference is the core's own, and alike in all of the element's crystals.", "The remaining notes are on the crystal's structure and ground state.", "The crystal lies 10 meV per atom above another structure of this formula, one from the Materials Project in space group P2_1/m."]}, "run_times": {"this_property": ["HSE06 single point (56 atoms, 8 k-points): 52 s on 16 vCPUs (AMD EPYC).", "r²SCAN DFPT permittivity and Born charges with their ground state (56 atoms, 18 k-points, 18-point k-mesh for the density and further k-points of its own for the field's response): 51 s on 16 vCPUs (AMD EPYC).", "pydefect, image-charge correction: 2 s on 4 vCPUs (AMD EPYC).", "HSE06 ΔSCF core-level binding energy from a ground state and a spin-polarised core-hole run, 2 runs (112 atoms, 4 k-points): 42 to 80 min each on 32 vCPUs (Intel Xeon).", "r²SCAN single point (56 atoms, 8 k-points): 18 s on 4 vCPUs (Intel Xeon).", "r²SCAN ΔSCF core-level binding energy from a ground state and a spin-polarised core-hole run, 2 runs (112 atoms, 4 k-points): 2.6 min each on 16 vCPUs (Intel Xeon).", "Together these used 67 vCPU-hours."]}}